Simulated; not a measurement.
{"formula": "Rb2YP2S7", "space_group": "C2", "property": "electric field gradients and quadrupole couplings", "method": {"name": "r²SCAN+rVV10", "program": "dft", "known_error": "In our tests on 74 crystals, 83 quadrupole couplings of various elements lay typically 10% from the measured ones, and within 25% four times in five, though small ones can be far off."}, "notes": ["The gradients are for atoms at rest. Vzz is the tensor's principal value of largest size. A coupling is the size of eQVzz/h, for the isotope's tabulated quadrupole moment Q (Stone, IAEA, INDC(NDS)-0833, 2021). A site's number counts its element's sites in the structure's order.", "The remaining notes are on the crystal's structure and ground state.", "The gap in r²SCAN+rVV10 is typically 20 to 30% too narrow, by our tests."], "caution": "Some of these results are doubtful; see the notes after them.", "structure": {"cell": {"a": 20.6, "b": 6.769, "c": 9.292, "beta": 108.96}, "sites": [["Rb", "4c", 0.0191, 0, 0.2596], ["Rb", "4c", 0.1962, 0.4952, 0.3401], ["Y", "4c", 0.1554, 0.5226, 0.8402], ["P", "4c", 0.0492, 0.5007, 0.4758], ["P", "4c", 0.1659, 0.9844, 0.052], ["S", "4c", 0.0219, 0.4956, 0.25], ["S", "4c", 0.0998, 0.7488, 0.5791], ["S", "4c", 0.1025, 0.2635, 0.5889], ["S", "4c", 0.1013, 0.7509, 0.0259], ["S", "4c", 0.1082, 0.2343, 0.0035], ["S", "4c", 0.224, 0.9278, 0.914], ["S", "4c", 0.2334, 0.996, 0.2699]], "relaxed_in": "r²SCAN+rVV10", "starting_structure": "a guess, made by putting other elements into another crystal's structure, and relaxing or resizing it with learned potentials"}, "values": {"sites": {"Rb1": {"Vzz_1e21_V_per_m2": 3.92, "asymmetry": 0.68, "Vzz_axis": "at 72° to its shortest bond (to S)", "isotope": "87Rb", "quadrupole_coupling_size_MHz": 12.7, "highest_NQR_line_MHz": 6.79}, "Rb2": {"Vzz_1e21_V_per_m2": -0.62, "asymmetry": 0.66, "Vzz_axis": "towards a neighbouring S", "isotope": "87Rb", "quadrupole_coupling_size_MHz": 2.01, "highest_NQR_line_MHz": 1.08}, "Y": {"Vzz_1e21_V_per_m2": -5.52, "asymmetry": 0.26}, "P1": {"Vzz_1e21_V_per_m2": 1.53, "asymmetry": 0.81}, "P2": {"Vzz_1e21_V_per_m2": -1.13, "asymmetry": 0.81}, "S1": {"Vzz_1e21_V_per_m2": 17.8, "asymmetry": 0.25, "isotope": "33S", "quadrupole_coupling_size_MHz": 29.9, "highest_NQR_line_MHz": 15.1}, "S2": {"Vzz_1e21_V_per_m2": 17.3, "asymmetry": 0.13, "isotope": "33S", "quadrupole_coupling_size_MHz": 29.0, "highest_NQR_line_MHz": 14.5}, "S3": {"Vzz_1e21_V_per_m2": 17.3, "asymmetry": 0.16, "isotope": "33S", "quadrupole_coupling_size_MHz": 29.0, "highest_NQR_line_MHz": 14.6}, "S4": {"Vzz_1e21_V_per_m2": 17.9, "asymmetry": 0.17, "isotope": "33S", "quadrupole_coupling_size_MHz": 30.0, "highest_NQR_line_MHz": 15.1}, "S5": {"Vzz_1e21_V_per_m2": 18.8, "asymmetry": 0.27, "isotope": "33S", "quadrupole_coupling_size_MHz": 31.5, "highest_NQR_line_MHz": 15.9}, "S6": {"Vzz_1e21_V_per_m2": 16.8, "asymmetry": 0.25, "isotope": "33S", "quadrupole_coupling_size_MHz": 28.1, "highest_NQR_line_MHz": 14.2}, "S7": {"Vzz_1e21_V_per_m2": 17.5, "asymmetry": 0.27, "isotope": "33S", "quadrupole_coupling_size_MHz": 29.3, "highest_NQR_line_MHz": 14.8}}}, "ground_state": {"method": "r²SCAN+rVV10", "program": "dft", "energy_above_hull_meV_per_atom": 0, "magnetic_order": "none"}, "notes_on_the_results": {"notes": ["Where the asymmetry is near 1, Vzz's sign and axis say little."]}, "run_times": {"this_property": ["r²SCAN+rVV10 single point with electric field gradients (24 atoms, 64 k-points): 22 s on 16 vCPUs (Intel Xeon)."]}}